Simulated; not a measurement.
{"formula": "BaSrRhCu", "space_group": "R3m", "property": "one free layer's structure and bands, and the energy to peel it off the crystal", "method": {"name": "r²SCAN+rVV10", "program": "dft", "known_error": "Layers with moments or a Hubbard U are all but untested against measurement, and in our tests of r²SCAN+rVV10 on others its exfoliation energies lay within the wide scatter of measurements for three crystals and 35% under the one measurement for a fourth, and of gapless layers only graphene has been compared, whose work function it put 0.3 eV too low."}, "notes": ["The layer is polar, so its work functions are for its lower face and then its upper one, by the heights in its structure.", "The layer's values leave out spin–orbit coupling.", "r²SCAN can give a metal moments that the real one lacks, so the layer's may be false, and so may the bands that it has with them.", "The layer was relaxed with about 14 Å of vacuum between its images, keeping its symmetry, and wasn't tested for distortions or unstable vibrations. Its cell is converged to about 0.3% by its stress, with any steps made between relaxations in fixed cells.", "The space group and the ground state are the bulk crystal's, as are the sizes of the errors in the later notes, though their warnings about the method hold for the layer too."], "caution": "Some of these results are doubtful; see the notes after them.", "values": {"exfoliation_energy_meV_per_Å2": 41.5, "exfoliation_energy_meV_per_atom": 166, "layer_band_gap_eV": 0.0, "layer_states_at_fermi_level_per_eV_per_atom": 0.84, "layer_work_function_eV": [2.81, 2.86], "layer_step_in_vacuum_level_eV": 0.05, "layer_magnetic_order": "ferromagnetic", "layer_net_moment_μB_per_formula_unit": 0.58, "layer_thickness_between_outermost_nuclei_Å": 3.88, "layer_strain_when_freed_percent": 0.9, "layer_spacing_in_the_crystal_Å": 8.07, "shortest_contact_between_layers_Å": 4.78}, "structure": {"free_layer": {"layer_group_in_its_standard_setting": "p3m1", "cell": {"a": 4.343, "b": 4.343, "gamma": 120.0}, "columns": ["element", "x", "y", "height_Å"], "atoms": [["Ba", 0.0, 0.0, -1.941], ["Sr", 0.0, 0.0, 1.941], ["Rh", 0.6667, 0.3333, 0.053], ["Cu", 0.3333, 0.6667, 0.106]], "relaxed_in": "r²SCAN+rVV10"}, "bulk_crystal": {"cell": {"a": 4.302, "c": 24.22}, "sites": [["Ba", "3a", 0, 0, 0], ["Sr", "3a", 0, 0, 0.1649], ["Rh", "3a", 0, 0, 0.7509], ["Cu", "3a", 0, 0, 0.4198]], "relaxed_in": "r²SCAN+rVV10", "starting_structure": "a calculated one from the Alexandria database"}}, "ground_state": {"method": "r²SCAN+rVV10", "program": "dft", "energy_above_hull_meV_per_atom": 0, "magnetic_order": "none"}, "notes_on_the_results": {"notes": ["Those differ slightly, which adds to the error of any difference between the runs, and can by itself fail a check.", "Unlike the crystal, the free layer has moments, from a start with parallel spins, which alone was tried.", "The shortest contact between the crystal's layers is Ba–Sr, which may be partly a chemical bond, unlike those in the van der Waals crystals of our tests."]}, "run_times": {"this_property": ["r²SCAN+rVV10 single point, 3 runs (4 atoms, 1,521 k-points): 72 to 75 s each on 4 vCPUs (AMD EPYC), summing to 3.7 min.", "r²SCAN+rVV10 single point (4 atoms, 1,521 k-points): 30 s on 16 vCPUs (AMD EPYC).", "r²SCAN+rVV10 single point, 5 runs (4 atoms, 169 k-points, cell with vacuum): from 24 s to 3.6 min (spin-polarised) on 4 vCPUs (AMD EPYC), summing to 7.8 min.", "r²SCAN+rVV10 relaxation in a fixed cell, 5 runs (4 atoms, 169 k-points, spin-polarised, cell with vacuum): from 64 s to 2.9 min (both of those: 4 steps) on 16 vCPUs (AMD EPYC), summing to 8.6 min.", "r²SCAN+rVV10 single point with band energies, 4 runs (4 atoms, 169 k-points, spin-polarised, cell with vacuum): from 36 s (bands at 52 k-points) to 85 s (bands at 111 k-points) on 16 vCPUs (AMD EPYC), summing to 3.4 min.", "Together these used 4.1 vCPU-hours."]}}